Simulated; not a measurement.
{"formula": "SmRuGe", "space_group": "P4/nmm", "property": "relaxed structure and formation energy", "method": {"name": "r²SCAN", "program": "our DFT code", "known_error": "On compounds of trivalent lanthanides with 4f in the core in our tests, it missed measured volumes by 1.5% and five formation enthalpies by 0.1 eV per atom on average. Its competing phases and elements may have used one too. Put on one zero, their energies agreed within 0.13 meV per atom in nine of ten, but about one magnetic run in fifty ended in another state."}, "notes": ["A learned potential took the relaxation's first steps, and DFT finished it. No distortion of lower symmetry was looked for, except any that an order of spins or orbitals brings, so the crystal may be unstable against one.", "The hull is built from a list of measured and predicted phases of these elements, in the same method. Most of those were relaxed by a learned potential and then loosely by DFT, which in a few left the potential's cell as it was.", "The states at the Fermi level are averaged over about 0.1 eV.", "The formation energy is relative to rhombohedral Sm, hcp Ru and diamond Ge.", "A real form can lie above another if it is made at high pressure or temperature. DFT can also misrank two forms, as r²SCAN puts rutile above anatase, and hcp Co above bcc.", "Sm is calculated as trivalent, with its 4f electrons held in the core, so their moment and levels are left out. Its PAW file is pslibrary's, regenerated with an added f projector that was set by agreement with VASP.", "Holding 4f in the core leaves false steps in formation energy from one lanthanide to the next. The energy above the hull mostly cancels these steps. A frozen 4f shell overstates the lanthanides' contraction. In our r²SCAN tests against measured cells, insulators' volumes were typically 2% too large with Pr or Nd and 1 to 2% too small with Dy to Tm, against 0.5% too large with Y, La or Lu."], "structure": {"origin_choice": 2, "cell": {"a": 4.298, "c": 6.689}, "sites": [["Sm", "2c", 0.25, 0.25, 0.3099], ["Ru", "2a", 0.75, 0.25, 0], ["Ge", "2c", 0.25, 0.25, 0.8031]], "relaxed_in": "r²SCAN", "before_relaxation": {"source": "a calculated one from the Materials Project", "space_group": "P4/nmm", "origin_choice": 2, "cell": {"a": 4.302, "c": 6.693}, "sites": [["Sm", "2c", 0.25, 0.25, 0.3092], ["Ru", "2a", 0.75, 0.25, 0], ["Ge", "2c", 0.25, 0.25, 0.8028]]}}, "values": {"formation_energy_eV_per_atom": -0.752, "energy_above_hull_meV_per_atom": 33, "band_gap_eV": 0.0, "states_at_fermi_level_per_eV_per_atom": 0.7, "unenhanced_sommerfeld_coefficient_mJ_per_K2_per_mol_of_atoms": 1.65, "density_g_per_cm3": 8.71, "volume_Å3_per_atom": 20.59, "magnetic_order_without_4f_moments": "none", "dimensions_of_bonding": 3, "is_polar": false, "nearest_neighbours_Å": {"Ru–Ge": 2.52, "Sm–Ru": 2.99}, "neighbours": {"Sm": "4 Ru at 2.99 Å and 6 Ge (4 at 3.13, 1 at 3.30 and 1 at 3.39 Å)", "Ru": "4 Ge at 2.52 Å, 4 Sm at 2.99 Å and 4 Ru at 3.04 Å", "Ge": "4 Ru at 2.52 Å and 6 Sm (4 at 3.13, 1 at 3.30 and 1 at 3.39 Å)"}, "shortest_distances_of_other_pairs_Å": {"Sm–Sm": 3.96}, "lowest_mixture_of_other_formulas": [{"formula": "Sm3Ru2Ge2", "space_group": "Pbcm", "share_of_atoms": 0.583, "formation_energy_eV_per_atom": -0.722, "structure_is_from": "the Materials Project"}, {"formula": "SmRu2Ge2", "space_group": "I4/mmm", "share_of_atoms": 0.417, "formation_energy_eV_per_atom": -0.723, "structure_is_from": "the Materials Project"}], "energy_above_that_mixture_meV_per_atom": -30}, "measured": ["Measured on SmGeRu (Pnma): volume 19.11 Å³/atom (diffraction)."], "notes_on_the_results": {"notes": ["The crystal lies 33 meV per atom above another structure of this formula, one from Alexandria in space group I4/mmm. That structure has a formation energy of −0.785 eV per atom and 20.7 Å³ per atom, and is listed with 6 atoms in its primitive cell. On its own mesh of k-points, that structure's gap is zero in r²SCAN.", "The relaxed crystal is itself among the listed phases, one from the Materials Project, and the Materials Project or the COD lists a sample in its space group.", "No lower state came from starting with parallel or opposed spins."]}, "run_times": {"relaxation_and_ground_state": ["The learned potential PET-OMat, first guess at the structure, which DFT may not use (6 atoms): 10 s on 4 vCPUs (AMD EPYC).", "Our DFT code, r²SCAN single point, 10 runs: from 7 s (6 atoms, 256 k-points, light settings) to 24 s (12 atoms, 128 k-points, spin-polarised, light settings) on 4 vCPUs (AMD EPYC), summing to 2.4 min.", "Our DFT code, r²SCAN single point (12 atoms, 128 k-points, spin-polarised, light settings): 14 s on 16 vCPUs (AMD EPYC).", "Our DFT code, r²SCAN relaxation (6 atoms, 294 k-points, 5 steps): 10 s on 4 vCPUs (AMD EPYC).", "Our DFT code, r²SCAN single point with band energies (6 atoms, 384 k-points, bands at 179 k-points): 14 s on 4 vCPUs (AMD EPYC).", "Together these used 15 vCPU-minutes."]}}